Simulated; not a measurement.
{"step": "SiF2I2* → SiFI2* + F*", "face": "CoSi(100)", "about": "Part of a network of reactions for the thermal atomic layer deposition of CoSi on itself. The slab was cut from the crystal at rev-vdW-DF2's lattice (a = 4.419 Å), and is 7.5 Å thick, with its lowest 50% of atoms held and Co and Si outermost. In rev-vdW-DF2 it had the lowest surface energy, by only 1 to 3%, of 29 endings of 6 low-index faces that aren't polar, each in its smallest cell, at chemical potentials midway between those of the film's equilibria with its two neighbouring solids. In rev-vdW-DF2's tests of this slab with Cl, CO and an adatom, a finer k-mesh than the energies' moved an energy of adsorption by up to 0.008 eV (0.5%), a wider cell (where the site was the same) by 0.005 eV (0.3%), and more held layers by 0.01 eV (0.7%), where the percentages are of those energies' mean size. The clean slab has no moment in rev-vdW-DF2, but r²SCAN+rVV10 has a magnetic state that is 20 meV an atom lower, which isn't used.", "method": "Plane-wave PAW DFT in our DFT code. rev-vdW-DF2 made the structures and vibrations, from starts that learned potentials proposed, and r²SCAN+rVV10, optB88-vdW and RPBE are single points on those structures. optB88-vdW is close kin to rev-vdW-DF2, so their agreement shows little, and RPBE has no dispersion, so it binds large fragments too weakly. A star marks what is adsorbed. Each fragment is alone in its cell on a clean face, where a film that grows is crowded and rough. Energies are electronic, with no zero-point energy unless they say so. The slab is Co48Si48, with its lowest 48 atoms held, in a cell of 1.17 nm² by 25 Å, with a dipole correction. Its k-mesh is 2×2 shifted for structures and 3×3 for energies, which are extrapolated from a Gaussian smearing of 0.2 eV. Each energy had a search for lower electronic states. rev-vdW-DF2's also tested for a magnet, and the other methods have spin only where it found one. Wavenumbers are with the slab held still, so by the reduced mass the stretch of a bond to one of its atoms is too low, by up to about half where that atom is much the lighter. Reactants and products are each at their lowest found, and apart, from runs that aren't among those timed here. For a metal complex that any cycle doses, a whole silane, H2, O2, O3 and N2O, that is only among the forms in which it lands from the gas. Free molecules and solids were relaxed in rev-vdW-DF2 too, in cells and meshes of their own, and each method has one cutoff for them and the slab. Atoms count as bonded within 1.22 times the sum of their covalent radii plus 0.1 Å, and hollows of different stacking aren't told apart.", "search": "The learned potential PET-MAD began 36 scans and 80 guesses with the bonds half made, and refined the lowest, which it also tried at 24 other places. Another learned potential climbed from 32 copies of the lowest tops. DFT tried 3 of the lowest paths, and a lower one may exist. Moves between sites and conformers are taken to be faster than the step. One calculator jumped between all these structures, which is the likely cause of any warning on its trajectory's energy.", "known_errors": ["Against 15 barriers of small molecules on Ru, Rh, Ir and NiAl, derived from measurements (three are those of functionals that match molecular beams, one of them RPBE), the mean absolute error was 0.41 eV (46% of the mean size) in rev-vdW-DF2, 0.50 (55%) in r²SCAN+rVV10, 0.35 (39%) in optB88-vdW and 0.16 (18%) in RPBE. On average rev-vdW-DF2 put the 7 from the gas 0.56 eV (77%) too low, the 5 splittings on the surface 0.29 eV (31%) too low and the 3 recombinations 0.28 eV (22%) too high. In rev-vdW-DF2, 29 differences between them of over 0.2 eV (0.87 on average) were 58% off, and 86% had the right sign. So rev-vdW-DF2 missed our pass mark (0.2 eV and 25%, with differences under 50% off and 85% right in sign). RPBE met it. Trends between faces are barely tested. No measured case had a halogen, a precursor or a large ligand, or was on Mo or a silicide.", "A random 162 steps were searched again on PET-MAD alone, about three times as hard and from another seed. In rev-vdW-DF2 its top was over 0.1 eV lower (about 14% of a typical barrier) in 24, and that much higher in 11. Only 10 of the lower ones were converged saddles that lead to the products, and those were at most 0.5 eV lower.", "As a test of the program alone, VASP made r²SCAN+rVV10 single points on the same structures for 1099 steps of smaller fragments without spin. Its barriers differed from our DFT code's by a mean 0.004 eV (0.6% of their mean size), and by at most 0.03."], "outcome": "On the lowest proposed path DFT couldn't converge this step's saddle, so the barrier is only an estimate, which may be too high or too low. The top is no stationary point: DFT relaxed it with its reacting coordinates held where PET-MAD's path was highest, and with springs on any other bond within the adsorbate that was about to part. ", "reaction_energy_eV": {"rev-vdW-DF2": -1.09, "r²SCAN+rVV10": -1.08, "optB88-vdW": -1.05, "RPBE": -0.93, "range": "0.16 eV, 15% of their mean size (0.04 eV without RPBE)", "signs": "agree"}, "in_rev-vdW-DF2": {"apart": {"SiF2I2*": "I to 1 Co (×2)", "F*": "F to 1 Si", "SiFI2*": "Si to 1 Co; I to 1 Co (×2)"}, "at_the_top": {"bonds_to_the_slab_Å": {"F3–Si(s)": [1.69], "I4–Co(s)": [2.57], "I5–Co(s)": [2.57]}, "own_bonds_Å": {"F1–Si2": 1.62, "Si2–I4": 2.83, "Si2–I5": 2.86}, "bader_charge_e": -0.99, "bader_charges_e": {"F1": -0.86, "Si2": 1.3, "F3": -0.88, "I4": -0.28, "I5": -0.28}, "work_function_eV": {"clean": 4.79, "with_it": 5.31}, "d_band_centre_of_the_bonded_atoms_when_clean_eV": -1.05, "largest_move_of_a_slab_atom_Å": 0.18, "wavenumbers_cm-1": "59i 27 33 43 74 96 103 114 129 142 174 211 226 488 787", "structure_Å": "F1 0.00 0.00 4.30; Si2 0.10 0.09 2.69; F3 -1.58 -1.50 1.84; I4 -2.35 1.50 2.48; I5 1.38 -2.46 2.50; Si(s) -1.36 -1.35 0.17; Co(s) -2.41 0.84 0.00; Co(s) 0.83 -2.41 -0.01"}}, "notes": ["SiF2I2* is taken as it lands from the gas, with no full bond from its Si to the slab. A form with one may be much lower, and may be the one in which it lands on another face."], "run_times": ["a search for a fragment's poses with the learned potential PET-MAD (101 atoms): 1,130 s on 16 vCPUs (Intel Xeon).", "a search for a step's saddles with the learned potential PET-MAD (101 atoms): 4,584 s on 16 vCPUs (AMD EPYC).", "rev-vdW-DF2 search for a saddle and its ends in our DFT code, with the learned potential PET-MAD choosing the steps (101 atoms): 2,517 s on 16 vCPUs (Intel Xeon).", "rev-vdW-DF2 relaxation of a slab in our DFT code (96 atoms): 26 s on 16 vCPUs (AMD EPYC).", "rev-vdW-DF2 single point on a slab in our DFT code, with a search for lower electronic states, 3 runs (96 to 101 atoms): 18 to 1,109 s each on 16 vCPUs (AMD EPYC, Intel Xeon).", "r²SCAN+rVV10 single point on a slab in our DFT code, with a search for lower electronic states, 2 runs (96 to 101 atoms): 173 to 281 s each on 16 vCPUs (AMD EPYC, Intel Xeon).", "optB88-vdW single point on a slab in our DFT code, with a search for lower electronic states, 2 runs (96 to 101 atoms): 42 to 62 s each on 16 vCPUs (AMD EPYC).", "RPBE single point on a slab in our DFT code, with a search for lower electronic states, 2 runs (96 to 101 atoms): 36 to 106 s each on 16 vCPUs (AMD EPYC, Intel Xeon).", "searches for saddles and their ends with a learned potential, and not DFT (101 atoms): 31 s on one shared H100.", "rev-vdW-DF2 force constants of an adsorbate by finite differences in our DFT code (101 atoms): 1,141 s on 16 vCPUs (Intel Xeon)."]}